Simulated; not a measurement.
{"formula": "CaPt3Al2", "space_group": "P6/mmm", "property": "electron–phonon coupling and superconductivity", "method": {"name": "An attempt at harmonic phonons and their coupling to the electrons by linear response in r²SCAN, without spin–orbit coupling, and then at the isotropic Eliashberg equations, with an assumed μ* of 0.13, the conventional value (arXiv:cond-mat/9604124), which we take at the phonons' root mean square energy", "program": "dft", "known_error": "In our tests, several metals that have been made had an imaginary phonon in PBEsol, and of the 48 that didn't, three had one in r²SCAN."}, "notes": ["The DFT code relaxed the crystal again in r²SCAN, where its volume is the same. Linear response gave its harmonic phonons and their coupling to the electrons, on a mesh that stands for a supercell 11 Å wide. The electrons' smearing of 0.4 eV, with which the phonons were calculated, can hide a weak charge-density wave. For the sums over the Fermi surface, the phonons and their coupling were interpolated onto a much denser mesh.", "Spin–orbit coupling is left out, which may matter with Pt."], "caution": "Some of these results are doubtful; see the notes after them.", "values": {"electron_phonon_coupling_lambda": null, "superconducting_temperature_K": null}, "structure": {"cell": {"a": 5.596, "c": 3.899}, "sites": [["Ca", "1a", 0, 0, 0], ["Pt", "3g", 0.5, 0, 0.5], ["Al", "2c", "1/3", "2/3", 0]], "relaxed_in": "r²SCAN", "starting_structure": "a calculated one, made by putting other elements into a structure from the Materials Project or the Crystallography Open Database and relaxing it with the learned potential PET-OMat"}, "ground_state": {"method": "r²SCAN", "program": "dft", "energy_above_hull_meV_per_atom": 9, "magnetic_order": "none"}, "notes_on_the_results": {"notes": ["No value is given. Its phonons are real at the calculated wavevectors but come out imaginary between them, as they do in a crystal that is nearly unstable, or on a mesh that is too coarse. One such is 5.0i meV, which may be a real instability or the interpolation's fault. There were 3 runs, in which the phonons' mesh, the k-points and the Fermi surface's mesh stood for supercells of the following widths. At 11, 34 and 90 Å, some phonons came out imaginary between the calculated wavevectors, and λ was 0.29. At 16, 31 and 94 Å, a calculated phonon was imaginary, at 2.3i meV. At 19, 39 and 117 Å, some phonons came out imaginary between the calculated wavevectors. No larger mesh was tried, by our limits on a calculation's memory and time. The last run that gave numbers is the one at 11, 34 and 90 Å.", "The run's numbers follow all the same. They may be far off.", "Coupling: λ = 0.29, with 0.23 states per eV per atom at r²SCAN's Fermi level. The phonons that couple have a logarithmic mean of 11.6 meV and a root mean square of 18.5 meV, so λ⟨ω²⟩ = 100 meV². That product goes inversely as the mass of the atoms that move, so it weighs light atoms most, and compares the strength of scattering only between crystals of like masses. The highest phonon is 53.0 meV.", "Phonons under 9.7 meV give half of λ. By wavevector, the 39% of the zone that couples most strongly gives half. The three lowest of the 18 branches give 41%. By the atoms that move, Ca gives 0.04, Pt gives 0.19 and Al gives 0.07.", "Transition: the isotropic Eliashberg equations give none down to 0.1 K with an assumed repulsion of μ* = 0.13, or even 0.10.", "The coupling makes the electrons 1 + λ = 1.29 times as heavy, and with that their heat capacity over the temperature is γ = 4.23 mJ/(mol K²) per formula unit. The bands alone give a plasma energy of E = 5.8 eV and a Fermi speed of v = 0.99 × 10⁶ m/s, in the mean over directions. With no isotropic transition, no gap, penetration depth or coherence length is given.", "With an eighth of the points on the mesh for the Fermi surface, λ comes out within 1%. The full mesh's density of states is within 3% of the converged one. These numbers are from the run at 11, 34 and 90 Å. At q = (0.5, 0, 0.5) in the reciprocal axes of the cell that is given, where a distortion would double the primitive cell, the phonons are merely interpolated, so an instability there could be missed. The usual correction of the interpolated phonons, from a finer mesh of k-points, couldn't be had, so they are interpolated plainly, which can put λ a fifth or more off."]}, "run_times": {"this_property": ["r²SCAN single point, 2 runs (6 atoms): 10 s (96 k-points) and 14 s (1,053 k-points) on 4 vCPUs (Intel Xeon).", "r²SCAN relaxation (6 atoms, 490 k-points, 5 steps): 14 s on 4 vCPUs (Intel Xeon).", "r²SCAN relaxation (6 atoms, 1,053 k-points, 4 steps): 28 s on 16 vCPUs (Intel Xeon).", "r²SCAN DFPT electron–phonon coupling with its ground state, Boltzmann resistivity and Eliashberg equations (6 atoms, 324 k-points, 12-point q-mesh, 6,144-point fine k- and q-mesh): 10 min on 16 vCPUs (Intel Xeon).", "r²SCAN DFPT electron–phonon coupling with its ground state, Boltzmann resistivity and Eliashberg equations, completed despite an imaginary phonon, 2 runs (6 atoms): 3.3 min (288 k-points, 36-point q-mesh, 7,776-point fine k- and q-mesh) and 5.2 min (640 k-points, 80-point q-mesh, 17,280-point fine k- and q-mesh) on 60 vCPUs (AMD EPYC).", "Together these used 11 vCPU-hours."]}}